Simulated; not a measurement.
{"formula": "BaNiIrCu", "space_group": "R3m", "property": "Mössbauer parameters", "of": {"nucleus": "193Ir"}, "method": {"name": "r²SCAN", "program": "dft", "known_error": "These runs use's own PAW data, which differ from the ground state's."}, "notes": ["Spin–orbit coupling is left out, which can move the gradients at and beside Ir. In our tests it moved some heavy elements' by next to nothing, and Bi's in Bi₂Se₃ by over half."], "structure": {"cell": {"a": 4.236, "c": 16.201}, "sites": [["Ba", "3a", 0, 0, 0], ["Ni", "3a", 0, 0, 0.1821], ["Ir", "3a", 0, 0, 0.5052], ["Cu", "3a", 0, 0, 0.8151]], "relaxed_in": "r²SCAN", "starting_structure": "a calculated one from the Alexandria database"}, "values": {"sites": {"Ir": {"isomer_shift_mm_per_s": 1.24, "quadrupole_splitting_mm_per_s": 1.37, "Vzz_1e21_V_per_m2": 8.85, "asymmetry": 0, "Vzz_axis": "along c"}}}, "ground_state": {"method": "r²SCAN", "program": "dft", "energy_above_hull_meV_per_atom": 38, "magnetic_order": "none"}, "notes_on_the_results": {"notes": ["The parameters are for atoms at rest. Velocities are for the γ ray of 73 keV. The splitting has the sign of eQVzz, for the ground level's tabulated quadrupole moment Q of +751 mb (Stone, IAEA, INDC(NDS)-0833, 2021).", "By Löwdin's projections in the DFT code, Ir's d orbitals hold 8.23 electrons, and dxy + dx²−y² − (dxz + dyz)/2 − dz² is −0.45, with z along the axis of Vzz. These counts move charge from anions to cations, so they compare only between sites with like neighbours, and to about 0.03 electron. A positive imbalance makes Vzz more positive, but uneven p orbitals, which aren't counted, often outweigh it.", "The isomer shift is against Ir metal, from the density at the nucleus by a straight line that is fitted to the measured shifts of 7 sites. So few sites make the known error itself unsure, and five of them are complex ions, which we calculated in salts of our own choice."]}, "run_times": {"this_property": ["r²SCAN single point with electric field gradients (4 atoms, 12,544 k-points): 2.2 min on 4 vCPUs (Intel Xeon).", "r²SCAN single point with electric field gradients on a coarser k-mesh as a check (4 atoms, 5,324 k-points): 61 s on 4 vCPUs (Intel Xeon).", "r²SCAN single point (4 atoms, 2,560 k-points): 49 s on 4 vCPUs (AMD EPYC).", "Together these used 16 vCPU-minutes."]}}